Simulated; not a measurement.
{"formula": "Lu6WO12", "space_group": "R-3", "property": "point defect", "of": {"defect": "interstitial Lu"}, "method": {"name": "r²SCAN supercell at one k-point, searched from several starting structures in PBEsol, relaxed in VASP, given its energies by single points in our DFT code, corrected for its size, and set against HSE06's band edges", "program": "VASP 6.6.1 for the supercells' structures, with our DFT code for their energies, our DFT code for the band edges and the permittivity, our DFT code for the search for higher spins, and pydefect 0.10.1 for the correction", "known_error": "This sort of defect wasn't checked systematically, but donors' levels deeper than 0.1 eV were 0.4 eV from measured ones on average, and anion vacancies' 0.6 eV; formation energies were 0.5 eV off for Schottky and Frenkel pairs, nearly all in halides, and a like calculation of neutral oxygen vacancies was 0.8 eV off. All those tests but the oxygen vacancies' had VASP's energies for the supercells, and not our DFT code's. For those energies the cells weren't relaxed again in our DFT code, which would usually change the energies only slightly. A capture's relaxation and emission peak are more sensitive to that."}, "notes": ["Charges from +3 to +1 were calculated, in a supercell of 76 atoms whose images lie 9.6 Å apart. There, at one mean-value k-point, away from Γ, VASP relaxed eight defect structures with PBEsol, and then, with r²SCAN, the best at each charge that the defect held. A relaxation stops, often at its first step in the second functional, once it is predicted to gain under 4 meV more in the first or 8 meV in the second, and that gain is counted. One that runs out of steps may have up to 50 meV left. The size correction (after Kumagai and Oba) uses a static permittivity of 18 to 27 by axis.", "The remaining notes are on the crystal's structure and ground state.", "In a wide-gap oxide of Ti, V, Nb, Ta, Mo or W, the gap in r²SCAN is typically 0 to 15% below the measured edge of absorption, by our tests.", "With spin–orbit coupling a gap in r²SCAN is usually too narrow, so it needn't be nearer the real one than the gap without."], "caution": "Some of these results are doubtful; see the notes after them.", "structure": {"cell": {"a": 9.601, "c": 9.118}, "sites": [["Lu", "18f", 0.0395, 0.2535, 0.6422], ["W", "3a", 0, 0, 0], ["O", "18f", 0.0301, 0.2209, 0.3981], ["O", "18f", 0.0338, 0.1836, 0.8852]], "relaxed_in": "r²SCAN", "starting_structure": "a calculated one from the Alexandria database"}, "values": {"host_band_gap_eV": 4.32, "stable_charges": null, "transition_levels": [{"charges": "+3/+2", "above_valence_band_eV": 2.99, "below_conduction_band_eV": 1.33}, {"charges": "+2/+1", "above_valence_band_eV": null, "below_conduction_band_eV": null}, {"charges": "+1/0", "above_valence_band_eV": null, "below_conduction_band_eV": null}], "formation_energy_with_fermi_level_at_valence_band_top_eV": {"+3": -4.88, "+2": -1.89, "+1": null, "0": null}, "formation_energy_with_fermi_level_in_mid_gap_eV": 1.59, "growth_for_these_energies": {"favours_the_defect": "most", "chemical_potentials_from_elements_at_0_K_eV": {"Lu": -4.44}, "in_equilibrium_with": ["elemental W", "solid Lu₂O₃ from the Materials Project"]}, "opposite_growth": {"chemical_potentials_from_elements_at_0_K_eV": {"Lu": -8.05}, "in_equilibrium_with": ["O₂ gas at 1000 K and 1 bar", "solid Lu₂WO₆ from the Materials Project"], "adds_to_formation_energy_eV": 3.61}, "unpaired_electrons": {"+3": 0, "+2": 1, "+1": null}, "capture_of_a_carrier": {"charge_before": 2, "captures": "hole", "zero_phonon_line_eV": 2.99, "relaxation_energy_eV": 0.99, "mean_phonon_energy_meV": null, "huang_rhys_factor": null, "classical_barrier_to_nonradiative_capture_eV": null, "emission_peak_if_radiative_eV": 2.0, "emission_width_at_300_K_eV": 0.65}}, "ground_state": {"method": "r²SCAN", "program": "our DFT code", "energy_above_hull_meV_per_atom": 0, "magnetic_order": "none"}, "notes_on_the_results": {"notes": ["Aligned by the mean electrostatic potential, HSE06's valence-band top lies 0.96 eV below r²SCAN's, and its conduction-band bottom 0.40 eV above r²SCAN's, whose gap is 2.96 eV with the supercell's settings. These values leave out spin–orbit coupling, which narrows the ground state's gap by 0.24 eV. Unless it is said below, a deep level stays put while those edges move, so its depth changes by that edge's shift.", "The formation energies and levels are from single points in our DFT code with r²SCAN, at the same k-point, on the structures that VASP relaxed: the perfect cell's and the defect's at charges of +3, +2 and +1. The elements' energies are our DFT code's too, as the chemical potentials are. The structures, the spins, the orbitals that decide which states count, the band masses and the relaxation that follows a capture are VASP's. So are r²SCAN's own gap and band edges above.", "The level (+1/0) isn't settled: at a charge of 0, its electron might trap itself in so polar a crystal, and no distortion that would trap it was calculated. It isn't known whether the defect can turn negative.", "At a charge of +3, it has 6 O at 2.14 Å. At a charge of +2, with one unpaired electron and 71% of the atoms' spin on one W, it has 6 O at 2.19 Å. At a charge of +1, it has 6 O at 2.16 to 2.29 Å.", "From its element at 0 K, whatever else that would form, it costs 4.44 eV less.", "Where a closed shell's last filled and first empty orbitals lay close in energy and were at least partly localised, our DFT code relaxed it in r²SCAN both without spin and as a triplet. For the charge of +1, where they lay 0.49 eV apart, the triplet lies 0.18 eV higher than the closed shell once the spread carriers have moved with the band edges (0.22 eV lower before). So the spin at +1 is unsure in r²SCAN. No state with opposed spins and no net moment was sought.", "For the charge of +1 the higher spin is passed over only for how its spread carriers are counted. With the true, wider gap the defect might hold them otherwise than in r²SCAN, and that spin might then be the lower. So the energy at a charge of +1 turns on that, and isn't settled. That leaves the list of stable charges and the levels (+2/+1) and (+1/0) unsettled.", "At a charge of +2 the defect can capture a hole from the valence-band top, which frees 2.99 eV. The atoms then rearrange, by 32.0 amu^½ Å in mass-weighted distance, and give 0.99 eV to phonons, so the emission peaks at 2.00 eV. Of that relaxation, 0.26 eV is the correction for the cell's size, mostly for the ions' polarisation beyond it. The motion and its forces are only those within the cell. An atom moves by 1.5 Å or more, so that distance is too long if a like site lies nearer. By the forces that set off that motion, the phonons' mean energy is 65 meV, and so the Huang–Rhys factor is 15. That makes the band 0.60 eV wide at half its height in the cold, and 0.65 eV at 300 K. The two states' parabolas cross 1.0 eV up, which is the classical barrier to capture without light. Any error in HSE06's gap passes into these energies. One pair of parabolas doesn't describe so long a move, so the phonons' energy, the Huang–Rhys factor and the barrier can't be trusted. In our tests in GaN, this method's emission peaks were 0.15 to 0.9 eV too low.", "These further numbers aren't settled. With a calculated band mass of 4.7 free-electron masses, a hydrogen-like model would bind the electron at a charge of 0 by roughly 0.12 eV, though it doesn't hold for so tight an orbit.", "These numbers aren't settled, and are only for information. The charges that came out stable are +3, +2, +1 and 0. With the Fermi level at the valence-band top, the formation energy came out at 1.78 eV at a charge of +1 and 6.00 eV or less at 0. A bound isn't a run's energy, but that of the next charge with a weakly bound carrier added. Counted from the valence-band top, the runs put the level (+2/+1) at 3.68 eV.", "O₂ is taken as no richer than at 1000 K and 1 bar, and all else is at 0 K. With the Fermi level less than 1.63 eV above the valence-band top its energy is below zero, so it would form until it had pushed the Fermi level back.", "Each charge's spin was chosen at a k-point that splits degenerate levels, and in PBEsol unless another came close there or a triplet was run as above, so a higher one may be the true one. Only its likeliest places were calculated, so a lower one may have been missed. Only the nearest neighbours are listed, so longer bonds may be left out. In such a compound of W, HSE06's gap may be too wide as well as too narrow, and the levels' depths err with it. The edges' error also passes into the formation energies of charged states, and of those with a shallow or localised carrier."]}, "run_times": {"this_property": ["Our DFT code, r²SCAN single point, 5 runs: from 7 s (19 atoms, 54 k-points) to 3.8 min (77 atoms, 1 k-point, spin-polarised, charged cell) on 4 vCPUs, summing to 8.4 min.", "Our DFT code, HSE06 single point with band energies (19 atoms, 3×3×3 k-mesh, bands at 4 k-points): 88 s on 16 vCPUs (AMD EPYC).", "Our DFT code, r²SCAN single point with band energies (19 atoms, 100 k-points, bands at 4 k-points): 15 s on 4 vCPUs (AMD EPYC).", "Our DFT code, r²SCAN DFPT Γ-point phonons, permittivity and Born charges with their ground state (19 atoms, 54 k-points, further k-points of its own for the field's response): 4.3 min on 4 vCPUs (Intel Xeon Platinum 8488C).", "pydefect, finite-size charge corrections, 14 runs: 2 to 4 s each on 4 vCPUs, summing to 33 s.", "Our DFT code, r²SCAN relaxation of a supercell's atoms, to compare its spins, 2 runs (77 atoms, 1 k-point): 5.1 min (3 steps) and 36 min (spin-polarised, 9 steps) on 4 vCPUs (Intel Xeon).", "Its runs, timed or not, include those on the perfect crystal, and any on an element, but not those behind its hull of competing phases."]}}